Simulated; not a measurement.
{"formula": "Y6Zn5Ga", "space_group": "Cmmm", "property": "optical response and colour of a metal", "method": {"name": "r²SCAN", "program": "dft", "known_error": "In our tests on 21 metals, its reflectance near 633 nm missed the measured one by 4 percentage points in the median, but by 19 to 28 in copper, TiN and AuAl₂, and in an earlier test by 38 in VN."}, "notes": ["The spectrum is that of independent particles, without local fields or spin–orbit coupling. The free electrons' damping isn't calculated, but taken as 0.1 eV. The transitions between bands are smeared by 0.1 eV, and their lifetimes, which would smooth peaks and dips, are left out.", "A reflectance is a flat surface's at normal incidence, and the colour is that of its mirror reflection in daylight. They and ε are means over polarisations. The film is free-standing and has that mean ε, and the sunlight is AM1.5G. The sphere is far smaller than the wavelength, and a value for a range is a mean over photon energy.", "The lowest plasmon is taken as the first energy at which ε₁ rises through zero with an ε₂ under 2, or under 5 if that zero is sharp. The strongest peak of energy loss can lie far higher. Over 8 eV ε₁ often grazes zero, so the plasmon can be many eV wide, and another zero could have counted. Its energy hasn't been tested against measurement."], "values": {"unscreened_plasma_energy_of_free_electrons_eV": 3.42, "least_unscreened_plasma_energy_over_polarisations_eV": 3.29, "polarisation_of_plasmon_and_onset": "none, as they are those of the mean ε", "lowest_plasmon_eV": 12.93, "interband_onset_eV": null, "reflectance_percent": {"450 nm": 52, "550 nm": 51, "633 nm": 51, "650 nm": 51}, "permittivity_at_633_nm": {"ε1": 3.6, "ε2": 20}, "interband_ε2": {"0.5 eV": 14, "0.75 eV": 7.1, "1 eV": 9.6, "1.25 eV": 20, "1.5 eV": 23, "2 eV": 19, "3 eV": 14, "5 eV": 5.0}, "colour_CIELAB": {"L*": 77, "a*": 0, "b*": -1, "C*": 1}, "sunlight_absorbed_by_an_opaque_piece_percent": 47, "daylight_through_a_10_nm_film_percent": 24, "width_of_hyperbolic_range_eV": 0.0, "absorption_of_a_small_sphere_in_water_um2_per_um3": {"400 to 700 nm": 15, "700 to 1350 nm": 5.4}, "mean_interband_ε2_from_800_to_2500_nm": 14}, "structure": {"cell": {"a": 5.043, "b": 15.147, "c": 7.124}, "sites": [["Y", "4k", 0, 0, 0.2503], ["Y", "8n", 0, 0.3334, 0.2493], ["Zn", "2b", 0.5, 0, 0], ["Zn", "4i", 0, 0.167, 0], ["Zn", "4j", 0, 0.1711, 0.5], ["Ga", "2c", 0.5, 0, 0.5]], "relaxed_in": "r²SCAN", "starting_structure": "a calculated one from the Alexandria database"}, "ground_state": {"method": "r²SCAN", "program": "dft", "energy_above_hull_meV_per_atom": 11, "magnetic_order": "none"}, "notes_on_the_results": {"notes": ["The free electrons' plasma energy is 3.42 eV (3.6 along a, 3.3 along b and 3.4 along c). The mean ε₁ first rises through zero at 0.89 eV, but with an ε₂ of 9.5 that is too damped to count as a plasmon. The lowest zero that is sharp, or has little loss, is the plasmon at 12.93 eV.", "Up to 8 eV, the mean ε₂ of the transitions between bands has local peaks of 23 at 1.5 eV and 6.8 at 6.5 eV. It is already over 1 at 0.3 eV, the lowest energy that is looked at, so no onset is given. A clear window, in which it stays under 1 just above the plasmon, is looked for only where the plasmon lies under 5 eV.", "Between 0.5 and 5 eV, a small sphere of it in water absorbs with its most prominent peak at 0.85 eV, where its cross-section for each volume is 9.6 μm² per μm³ and ε is −4.4 + 9.0i for the polarisation that absorbs most. By 5 eV that cross-section has risen further, to 102. The sphere's plasmon needs ε₁ near −3.5 and a small ε₂.", "From 2.54 eV to 2.66 eV, ε₁ is negative for one polarisation and positive for another. But to count as hyperbolic it has to be larger in size than ε₂ in both, and no such range is 0.05 eV wide. Within that stretch it comes nearest at 2.60 eV, where ε is 0.44 + 17i along a, −0.44 + 17i along b and −0.26 + 18i along c."]}, "run_times": {"this_property": ["r²SCAN single point with independent-particle optics (12 atoms, 216 k-points, 108-point k-mesh for the optics, 179 bands, k·p interpolation between the k-points): 2.2 min on 4 vCPUs (AMD EPYC)."]}}